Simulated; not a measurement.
{"material": "amorphous Si₀.₉Sc₀.₁O₁.₉₅ on GaN", "family": "amorphous insulators on GaN and silicon carbide", "design": {"channel": "GaN", "host": "Si", "guest": "Sc", "share": 0.1, "nitrogen": 0}, "what": "one periodic stack of amorphous Si₀.₉Sc₀.₁O₁.₉₅ and GaN(0001), with two interfaces", "formula": "Ga120Sc4H18N120O89Si37", "method": "Quenched from the melt with the learned potential PET-MAD, and partly relaxed in r²SCAN with the channel's inner planes held. The barriers use this stack's line-up, HSE06 edges for the channel, and dielectric-dependent PBE0 edges for the vibrating glass. The channel is two mirrored halves, whose backs are capped with hydrogen and face each other across a gap.", "check_against_measurements": {"summary": "Barriers for holes were compared with 18 photoemission values from three groups, mostly of simple oxides on GaN. A change of insulator within one group's values was 0.63 eV off, against 1.03 eV for predicting no change, but among the metal oxides alone it was hardly better than predicting no change. Barriers for electrons failed the same check (1.6 eV off, no better than no change), and oxynitrides, the interface's own dipole and the other properties are unchecked.", "properties": {"barrier for holes": {"bar": "missed, with an error in a change of 0.63 eV, where 0.5 was allowed and predicting no change gives 1.03", "least_change_taken_as_resolved": "0.65 eV"}}, "failed": {"barrier for electrons": "an error in a change of 1.63 eV, against a bar of 0.50 and 1.60 for predicting no change"}}, "known_limit": "Against 12 measured cases on GaN and SiC, ten of this method's conduction edges were within about 0.8 eV, as often high as low. MgO's was about 3 eV too low, and that of an oxide of Al and Ti 1.5 eV too high. So a change in the barrier for electrons between insulators was no better than predicting none.", "caveats": ["By our own rule, a cell is partly crystallised if its cations' strongest Bragg peak is over half a perfect crystal's. Glassy ones have 0.15 to 0.4 of it, and some lie between.", "The hybrid's gaps of these glasses can miss those of real films by about 2 eV either way. Silica's is 9.9 eV against a measured 8.9 (Afanas'ev and Stesmans, 2000), and MgO's barriers on GaN are 2.3 eV for holes and 0.1 for electrons, against a measured 1.2 and 2.8 (Supardan and colleagues, 2019)."], "against_photoemission": "This very pair wasn't compared. In the check's SiO₂ on GaN, the barrier for holes is within 0.1 eV of the median of 2 series of measurements (whose values span 1.2 eV). This design may miss by another amount.", "quench_ps": 13.8, "partly_crystallised": false, "strongest_bragg_peak_of_the_cations": 0.218, "barriers_ev": {"electrons": 4.766, "holes": 1.208}, "r2scan_gap_at_one_k_point_ev": 0.51, "largest_force_left_ev_angstrom": 0.115, "structure_from_learned_potential": {"lattice_angstrom": [[9.567, 5.524, 0.0], [-9.567, 5.524, 0.0], [0.0, 0.0, 47.516]], "sites_fractional": [["Ga", 0.0039, 0.5021, 0.5928], ["Ga", 0.1656, 0.8338, 0.5907], ["Ga", 0.0014, 0.0009, 0.5902], ["Ga", 0.17, 0.3393, 0.5906], ["Ga", 0.3406, 0.6705, 0.589], ["Ga", 0.3365, 0.1669, 0.5905], ["Ga", 0.5016, 0.4958, 0.5868], ["Ga", 0.6709, 0.8307, 0.5878], ["Ga", 0.4966, 0.0019, 0.5882], ["Ga", 0.6659, 0.3343, 0.5929], ["Ga", 0.8369, 0.6677, 0.5879], ["Ga", 0.8251, 0.1574, 0.5933], ["N", 0.1699, 0.6671, 0.578], ["N", 0.3304, 0.9981, 0.5754], ["N", 0.1689, 0.1717, 0.5787], ["N", 0.3324, 0.5003, 0.5755], ["N", 0.5059, 0.8379, 0.5764], ["N", 0.5021, 0.3293, 0.5759], ["N", 0.6675, 0.6639, 0.5752], ["N", 0.8343, 0.0016, 0.5763], ["N", 0.6671, 0.1683, 0.578], ["N", 0.8369, 0.4984, 0.5781], ["N", 0.0038, 0.8363, 0.5756], ["N", 0.9961, 0.3289, 0.5801], ["Ga", 0.1667, 0.6669, 0.5363], ["Ga", 0.3324, 0.9995, 0.5352], ["Ga", 0.1673, 0.1674, 0.5364], ["Ga", 0.3327, 0.4998, 0.535], ["Ga", 0.5008, 0.8341, 0.5353], ["Ga", 0.5006, 0.3317, 0.5355], ["Ga", 0.667, 0.6665, 0.5347], ["Ga", 0.8339, 0.0012, 0.5357], ["Ga", 0.6674, 0.1676, 0.5365], ["Ga", 0.8335, 0.4988, 0.5365], ["Ga", 0.0013, 0.8343, 0.5353], ["Ga", 0.9989, 0.3324, 0.5371], ["N", 0.0, 0.5, 0.5224], ["N", 0.1667, 0.8333, 0.5224], ["N", 0.0, 0.0, 0.5224], ["N", 0.1667, 0.3333, 0.5224], ["N", 0.3333, 0.6667, 0.5224], ["N", 0.3333, 0.1667, 0.5224], ["N", 0.5, 0.5, 0.5224], ["N", 0.6667, 0.8333, 0.5224], ["N", 0.5, 0.0, 0.5224], ["N", 0.6667, 0.3333, 0.5224], ["N", 0.8333, 0.6667, 0.5224], ["N", 0.8333, 0.1667, 0.5224], ["Ga", 0.0, 0.5, 0.4812], ["Ga", 0.1667, 0.8333, 0.4812], ["Ga", 0.0, 0.0, 0.4812], ["Ga", 0.1667, 0.3333, 0.4812], ["Ga", 0.3333, 0.6667, 0.4812], ["Ga", 0.3333, 0.1667, 0.4812], ["Ga", 0.5, 0.5, 0.4812], ["Ga", 0.6667, 0.8333, 0.4812], ["Ga", 0.5, 0.0, 0.4812], ["Ga", 0.6667, 0.3333, 0.4812], ["Ga", 0.8333, 0.6667, 0.4812], ["Ga", 0.8333, 0.1667, 0.4812], ["N", 0.1667, 0.6667, 0.4677], ["N", 0.3333, 1.0, 0.4677], ["N", 0.1667, 0.1667, 0.4677], ["N", 0.3333, 0.5, 0.4677], ["N", 0.5, 0.8333, 0.4677], ["N", 0.5, 0.3333, 0.4677], ["N", 0.6667, 0.6667, 0.4677], ["N", 0.8333, 1.0, 0.4677], ["N", 0.6667, 0.1667, 0.4677], ["N", 0.8333, 0.5, 0.4677], ["N", 0.0, 0.8333, 0.4677], ["N", 1.0, 0.3333, 0.4677], ["Ga", 0.1667, 0.6667, 0.4265], ["Ga", 0.3333, 1.0, 0.4265], ["Ga", 0.1667, 0.1667, 0.4265], ["Ga", 0.3333, 0.5, 0.4265], ["Ga", 0.5, 0.8333, 0.4265], ["Ga", 0.5, 0.3333, 0.4265], ["Ga", 0.6667, 0.6667, 0.4265], ["Ga", 0.8333, 1.0, 0.4265], ["Ga", 0.6667, 0.1667, 0.4265], ["Ga", 0.8333, 0.5, 0.4265], ["Ga", 0.0, 0.8333, 0.4265], ["Ga", 1.0, 0.3333, 0.4265], ["N", 0.0, 0.5, 0.413], ["N", 0.1667, 0.8333, 0.413], ["N", 0.0, 0.0, 0.413], ["N", 0.1667, 0.3333, 0.413], ["N", 0.3333, 0.6667, 0.413], ["N", 0.3333, 0.1667, 0.413], ["N", 0.5, 0.5, 0.413], ["N", 0.6667, 0.8333, 0.413], ["N", 0.5, 0.0, 0.413], ["N", 0.6667, 0.3333, 0.413], ["N", 0.8333, 0.6667, 0.413], ["N", 0.8333, 0.1667, 0.413], ["Ga", 0.0, 0.5, 0.3719], ["Ga", 0.1667, 0.8333, 0.3719], ["Ga", 0.0, 0.0, 0.3719], ["Ga", 0.1667, 0.3333, 0.3719], ["Ga", 0.3333, 0.6667, 0.3719], ["Ga", 0.3333, 0.1667, 0.3719], ["Ga", 0.5, 0.5, 0.3719], ["Ga", 0.6667, 0.8333, 0.3719], ["Ga", 0.5, 0.0, 0.3719], ["Ga", 0.6667, 0.3333, 0.3719], ["Ga", 0.8333, 0.6667, 0.3719], ["Ga", 0.8333, 0.1667, 0.3719], ["N", 0.1667, 0.6667, 0.3584], ["N", 0.3333, 1.0, 0.3584], ["N", 0.1667, 0.1667, 0.3584], ["N", 0.3333, 0.5, 0.3584], ["N", 0.5, 0.8333, 0.3584], ["N", 0.5, 0.3333, 0.3584], ["N", 0.6667, 0.6667, 0.3584], ["N", 0.8333, 1.0, 0.3584], ["N", 0.6667, 0.1667, 0.3584], ["N", 0.8333, 0.5, 0.3584], ["N", 0.0, 0.8333, 0.3584], ["N", 1.0, 0.3333, 0.3584], ["H", 0.3333, 1.0, 0.3369], ["H", 0.1667, 0.1667, 0.3369], ["H", 0.3333, 0.5, 0.3369], ["H", 0.5, 0.8333, 0.3369], ["H", 0.6667, 0.6667, 0.3369], ["H", 0.6667, 0.1667, 0.3369], ["H", 0.8333, 0.5, 0.3369], ["H", 0.0, 0.8333, 0.3369], ["H", 1.0, 0.3333, 0.3369], ["Ga", 0.995, 0.5126, 0.9995], ["Ga", 0.1682, 0.8351, 0.0013], ["Ga", 0.0038, 0.011, 0.0001], ["Ga", 0.1778, 0.3405, 0.9964], ["Ga", 0.342, 0.6622, 0.9981], ["Ga", 0.3372, 0.1692, 0.0017], ["Ga", 0.5046, 0.498, 0.0027], ["Ga", 0.6733, 0.8246, 0.0025], ["Ga", 0.5017, 0.9968, 0.0005], ["Ga", 0.6733, 0.3359, 0.9986], ["Ga", 0.8402, 0.6739, 0.0001], ["Ga", 0.8349, 0.1661, 0.0036], ["N", 0.1736, 0.6682, 0.0116], ["N", 0.3367, 0.9975, 0.0139], ["N", 0.1713, 0.1734, 0.0132], ["N", 0.3363, 0.4998, 0.0151], ["N", 0.506, 0.8329, 0.0122], ["N", 0.507, 0.3301, 0.0139], ["N", 0.6711, 0.6603, 0.0163], ["N", 0.8345, 0.0028, 0.0153], ["N", 0.6663, 0.1647, 0.0125], ["N", 0.83, 0.5013, 0.0149], ["N", 0.0055, 0.8437, 0.0131], ["N", 0.0027, 0.3404, 0.0093], ["Ga", 0.1684, 0.6666, 0.054], ["Ga", 0.3337, 0.9997, 0.0551], ["Ga", 0.1672, 0.1683, 0.0543], ["Ga", 0.3334, 0.4998, 0.0549], ["Ga", 0.5003, 0.8325, 0.0543], ["Ga", 0.5017, 0.3334, 0.0548], ["Ga", 0.6672, 0.6652, 0.056], ["Ga", 0.8336, 0.9998, 0.0558], ["Ga", 0.6659, 0.1668, 0.0548], ["Ga", 0.8323, 0.5001, 0.0551], ["Ga", 1.0, 0.8346, 0.0546], ["Ga", 0.0025, 0.3356, 0.0538], ["N", 0.0, 0.5, 0.0681], ["N", 0.1667, 0.8333, 0.0681], ["N", 0.0, 0.0, 0.0681], ["N", 0.1667, 0.3333, 0.0681], ["N", 0.3333, 0.6667, 0.0681], ["N", 0.3333, 0.1667, 0.0681], ["N", 0.5, 0.5, 0.0681], ["N", 0.6667, 0.8333, 0.0681], ["N", 0.5, 0.0, 0.0681], ["N", 0.6667, 0.3333, 0.0681], ["N", 0.8333, 0.6667, 0.0681], ["N", 0.8333, 0.1667, 0.0681], ["Ga", 0.0, 0.5, 0.1093], ["Ga", 0.1667, 0.8333, 0.1093], ["Ga", 0.0, 0.0, 0.1093], ["Ga", 0.1667, 0.3333, 0.1093], ["Ga", 0.3333, 0.6667, 0.1093], ["Ga", 0.3333, 0.1667, 0.1093], ["Ga", 0.5, 0.5, 0.1093], ["Ga", 0.6667, 0.8333, 0.1093], ["Ga", 0.5, 0.0, 0.1093], ["Ga", 0.6667, 0.3333, 0.1093], ["Ga", 0.8333, 0.6667, 0.1093], ["Ga", 0.8333, 0.1667, 0.1093], ["N", 0.1667, 0.6667, 0.1228], ["N", 0.3333, 1.0, 0.1228], ["N", 0.1667, 0.1667, 0.1228], ["N", 0.3333, 0.5, 0.1228], ["N", 0.5, 0.8333, 0.1228], ["N", 0.5, 0.3333, 0.1228], ["N", 0.6667, 0.6667, 0.1228], ["N", 0.8333, 1.0, 0.1228], ["N", 0.6667, 0.1667, 0.1228], ["N", 0.8333, 0.5, 0.1228], ["N", 0.0, 0.8333, 0.1228], ["N", 1.0, 0.3333, 0.1228], ["Ga", 0.1667, 0.6667, 0.164], ["Ga", 0.3333, 1.0, 0.164], ["Ga", 0.1667, 0.1667, 0.164], ["Ga", 0.3333, 0.5, 0.164], ["Ga", 0.5, 0.8333, 0.164], ["Ga", 0.5, 0.3333, 0.164], ["Ga", 0.6667, 0.6667, 0.164], ["Ga", 0.8333, 1.0, 0.164], ["Ga", 0.6667, 0.1667, 0.164], ["Ga", 0.8333, 0.5, 0.164], ["Ga", 0.0, 0.8333, 0.164], ["Ga", 1.0, 0.3333, 0.164], ["N", 0.0, 0.5, 0.1774], ["N", 0.1667, 0.8333, 0.1774], ["N", 0.0, 0.0, 0.1774], ["N", 0.1667, 0.3333, 0.1774], ["N", 0.3333, 0.6667, 0.1774], ["N", 0.3333, 0.1667, 0.1774], ["N", 0.5, 0.5, 0.1774], ["N", 0.6667, 0.8333, 0.1774], ["N", 0.5, 0.0, 0.1774], ["N", 0.6667, 0.3333, 0.1774], ["N", 0.8333, 0.6667, 0.1774], ["N", 0.8333, 0.1667, 0.1774], ["Ga", 0.0, 0.5, 0.2186], ["Ga", 0.1667, 0.8333, 0.2186], ["Ga", 0.0, 0.0, 0.2186], ["Ga", 0.1667, 0.3333, 0.2186], ["Ga", 0.3333, 0.6667, 0.2186], ["Ga", 0.3333, 0.1667, 0.2186], ["Ga", 0.5, 0.5, 0.2186], ["Ga", 0.6667, 0.8333, 0.2186], ["Ga", 0.5, 0.0, 0.2186], ["Ga", 0.6667, 0.3333, 0.2186], ["Ga", 0.8333, 0.6667, 0.2186], ["Ga", 0.8333, 0.1667, 0.2186], ["N", 0.1667, 0.6667, 0.2321], ["N", 0.3333, 1.0, 0.2321], ["N", 0.1667, 0.1667, 0.2321], ["N", 0.3333, 0.5, 0.2321], ["N", 0.5, 0.8333, 0.2321], ["N", 0.5, 0.3333, 0.2321], ["N", 0.6667, 0.6667, 0.2321], ["N", 0.8333, 1.0, 0.2321], ["N", 0.6667, 0.1667, 0.2321], ["N", 0.8333, 0.5, 0.2321], ["N", 0.0, 0.8333, 0.2321], ["N", 1.0, 0.3333, 0.2321], ["H", 0.3333, 1.0, 0.2536], ["H", 0.1667, 0.1667, 0.2536], ["H", 0.3333, 0.5, 0.2536], ["H", 0.5, 0.8333, 0.2536], ["H", 0.6667, 0.6667, 0.2536], ["H", 0.6667, 0.1667, 0.2536], ["H", 0.8333, 0.5, 0.2536], ["H", 0.0, 0.8333, 0.2536], ["H", 1.0, 0.3333, 0.2536], ["O", 0.4699, 0.1436, 0.8675], ["O", 0.5817, 0.6727, 0.7621], ["O", 0.7949, 0.2398, 0.831], ["O", 0.6881, 0.8225, 0.6276], ["O", 0.2564, 0.1559, 0.7708], ["O", 0.4699, 0.4653, 0.6241], ["Si", 0.3575, 0.6328, 0.6887], ["O", 0.3274, 0.8722, 0.7196], ["O", 0.2671, 0.9903, 0.8283], ["O", 0.6952, 0.6205, 0.9084], ["Si", 0.2363, 0.589, 0.8609], ["O", 0.7662, 0.0059, 0.8204], ["O", 0.1917, 0.5554, 0.6781], ["O", 0.6566, 0.337, 0.6305], ["O", 0.3796, 0.6521, 0.961], ["O", 0.9688, 0.6481, 0.9722], ["O", 0.4031, 0.6734, 0.6261], ["Si", 0.0506, 0.7333, 0.9438], ["O", 0.75, 0.3464, 0.9634], ["Si", 0.8101, 0.993, 0.7155], ["O", 0.102, 0.6446, 0.9264], ["O", 0.5502, 0.8921, 0.9115], ["O", 0.0358, 0.5199, 0.6315], ["O", 0.4472, 0.7917, 0.6778], ["Si", 0.8329, 0.7739, 0.9071], ["O", 0.3492, 0.0523, 0.9143], ["O", 0.2747, 0.4745, 0.8522], ["Si", 0.8268, 0.944, 0.9515], ["O", 0.5385, 0.0813, 0.8196], ["Si", 0.9312, 0.0443, 0.8161], ["O", 0.0159, 0.76, 0.7024], ["Si", 0.4224, 0.12, 0.8339], ["O", 0.4471, 0.8087, 0.7603], ["O", 0.1966, 0.8726, 0.9576], ["Si", 0.0295, 0.6976, 0.7632], ["O", 0.7312, 0.3237, 0.7826], ["O", 0.6436, 0.3936, 0.7355], ["O", 0.514, 0.3345, 0.9082], ["O", 0.7901, 0.0412, 0.6832], ["O", 0.72, 0.0104, 0.9566], ["Si", 0.8368, 0.8351, 0.639], ["O", 0.6095, 0.9906, 0.862], ["O", 0.1919, 0.0198, 0.7132], ["O", 0.9652, 0.9816, 0.6277], ["O", 0.4201, 0.5163, 0.9169], ["O", 0.5106, 0.6001, 0.8163], ["Si", 0.3823, 0.5238, 0.6388], ["O", 0.9463, 0.489, 0.8139], ["Si", 0.0521, 0.645, 0.8238], ["Si", 0.721, 0.4441, 0.7653], ["Si", 0.8185, 0.1752, 0.6634], ["O", 0.8094, 0.8987, 0.9192], ["O", 0.4558, 0.9699, 0.6272], ["Si", 0.285, 0.2934, 0.7549], ["O", 0.7616, 0.8037, 0.9708], ["O", 0.4085, 0.2559, 0.8258], ["Si", 0.5237, 0.5471, 0.7851], ["O", 0.1604, 0.6814, 0.7531], ["Si", 0.6079, 0.015, 0.934], ["O", 0.0982, 0.5122, 0.8823], ["Si", 0.3811, 0.5103, 0.9503], ["Si", 0.9778, 0.191, 0.762], ["Si", 0.0975, 0.4506, 0.6527], ["Si", 0.0364, 0.8915, 0.7202], ["Si", 0.315, 0.8278, 0.7526], ["O", 0.2309, 0.3776, 0.9599], ["O", 0.6837, 0.1711, 0.9213], ["Sc", 0.9414, 0.6873, 0.6656], ["O", 0.9566, 0.7803, 0.9273], ["Si", 0.3294, 0.0071, 0.7065], ["O", 0.6402, 0.4997, 0.785], ["Si", 0.8545, 0.3323, 0.8026], ["Si", 0.3986, 0.1877, 0.892], ["Si", 0.6842, 0.3533, 0.664], ["Si", 0.899, 0.7796, 0.8458], ["Si", 0.5865, 0.6263, 0.8465], ["O", 0.3984, 0.6321, 0.7211], ["O", 0.5095, 0.5011, 0.9651], ["O", 0.8799, 0.5651, 0.7579], ["O", 0.9476, 0.9042, 0.8226], ["O", 0.3818, 0.3292, 0.7262], ["O", 0.9608, 0.0623, 0.7819], ["O", 0.9009, 0.8344, 0.8771], ["O", 0.2716, 0.205, 0.8814], ["O", 0.3692, 0.4284, 0.7758], ["O", 0.2067, 0.4143, 0.6325], ["O", 0.0581, 0.1703, 0.8323], ["Sc", 0.2605, 0.2875, 0.8452], ["O", 0.0356, 0.8437, 0.7534], ["O", 0.8434, 0.4534, 0.9085], ["O", 0.4773, 0.9973, 0.9566], ["O", 0.9632, 0.3616, 0.9325], ["O", 0.9925, 0.7051, 0.8477], ["O", 0.7093, 0.2224, 0.6735], ["O", 0.7725, 0.1092, 0.6315], ["O", 0.9803, 0.0512, 0.9633], ["O", 0.5179, 0.491, 0.8673], ["O", 0.3134, 0.9397, 0.7727], ["O", 0.1777, 0.849, 0.6298], ["Si", 0.3415, 0.024, 0.947], ["O", 0.8405, 0.7991, 0.6709], ["Si", 0.5265, 0.8419, 0.8779], ["O", 0.334, 0.1294, 0.6276], ["Si", 0.0114, 0.4948, 0.91], ["O", 0.8239, 0.4942, 0.6722], ["O", 0.3606, 0.7348, 0.8753], ["O", 0.0614, 0.7405, 0.7967], ["O", 0.928, 0.9487, 0.7181], ["O", 0.85, 0.7031, 0.6254], ["Si", 0.5372, 0.4897, 0.9013], ["Sc", 0.1835, 0.9817, 0.7915], ["Sc", 0.5591, 0.8833, 0.647], ["O", 0.4628, 0.1431, 0.7189], ["O", 0.9455, 0.2888, 0.7826], ["O", 0.5546, 0.3433, 0.6827], ["O", 0.7421, 0.6604, 0.8387], ["O", 0.6568, 0.866, 0.7239], ["O", 0.5982, 0.7541, 0.8659], ["O", 0.9799, 0.3, 0.6643], ["Si", 0.6726, 0.0756, 0.8327], ["O", 0.3419, 0.9955, 0.6729], ["O", 0.1324, 0.2795, 0.7482], ["Si", 0.3218, 0.9888, 0.6399], ["O", 0.1923, 0.6518, 0.8342], ["Si", 0.5242, 0.747, 0.7414], ["Si", 0.7968, 0.3279, 0.9324], ["Si", 0.5091, 0.306, 0.7156], ["O", 0.352, 0.1498, 0.9644], ["O", 0.4101, 0.5381, 0.6719], ["O", 0.8624, 0.1263, 0.7365]]}, "structure_after_r2scan": {"lattice_angstrom": [[9.567, 5.524, 0.0], [-9.567, 5.524, 0.0], [0.0, 0.0, 47.516]], "sites_fractional": [["Ga", 0.0018, 0.5007, 0.5926], ["Ga", 0.1643, 0.8329, 0.5905], ["Ga", 0.9994, 0.0002, 0.5906], ["Ga", 0.168, 0.3385, 0.5907], ["Ga", 0.3388, 0.6696, 0.5893], ["Ga", 0.3348, 0.1661, 0.5908], ["Ga", 0.4993, 0.4951, 0.5875], ["Ga", 0.6683, 0.8307, 0.5881], ["Ga", 0.4952, 0.0014, 0.589], ["Ga", 0.6638, 0.3336, 0.5932], ["Ga", 0.8351, 0.6674, 0.5885], ["Ga", 0.8237, 0.1574, 0.5933], ["N", 0.1682, 0.6659, 0.5779], ["N", 0.3298, 0.9977, 0.5754], ["N", 0.1671, 0.1707, 0.5787], ["N", 0.3308, 0.4997, 0.5755], ["N", 0.5037, 0.8375, 0.5765], ["N", 0.5003, 0.3292, 0.5761], ["N", 0.6655, 0.6635, 0.5756], ["N", 0.8325, 0.0011, 0.5764], ["N", 0.6653, 0.1678, 0.5781], ["N", 0.8349, 0.4983, 0.5783], ["N", 0.0021, 0.8357, 0.5758], ["N", 0.9947, 0.3281, 0.5798], ["Ga", 0.1666, 0.6668, 0.5364], ["Ga", 0.3326, 0.9995, 0.5354], ["Ga", 0.167, 0.1673, 0.5366], ["Ga", 0.3326, 0.4997, 0.5352], ["Ga", 0.5006, 0.8343, 0.5355], ["Ga", 0.5004, 0.3318, 0.5358], ["Ga", 0.6667, 0.6664, 0.5351], ["Ga", 0.8337, 0.0011, 0.5359], ["Ga", 0.6669, 0.1675, 0.5367], ["Ga", 0.8332, 0.499, 0.5367], ["Ga", 0.001, 0.8343, 0.5356], ["Ga", 0.9987, 0.3321, 0.5371], ["N", 0.0, 0.5, 0.5224], ["N", 0.1667, 0.8333, 0.5224], ["N", 0.0, 0.0, 0.5224], ["N", 0.1667, 0.3333, 0.5224], ["N", 0.3333, 0.6667, 0.5224], ["N", 0.3333, 0.1667, 0.5224], ["N", 0.5, 0.5, 0.5224], ["N", 0.6667, 0.8333, 0.5224], ["N", 0.5, 0.0, 0.5224], ["N", 0.6667, 0.3333, 0.5224], ["N", 0.8333, 0.6667, 0.5224], ["N", 0.8333, 0.1667, 0.5224], ["Ga", 0.0, 0.5, 0.4812], ["Ga", 0.1667, 0.8333, 0.4812], ["Ga", 0.0, 0.0, 0.4812], ["Ga", 0.1667, 0.3333, 0.4812], ["Ga", 0.3333, 0.6667, 0.4812], ["Ga", 0.3333, 0.1667, 0.4812], ["Ga", 0.5, 0.5, 0.4812], ["Ga", 0.6667, 0.8333, 0.4812], ["Ga", 0.5, 0.0, 0.4812], ["Ga", 0.6667, 0.3333, 0.4812], ["Ga", 0.8333, 0.6667, 0.4812], ["Ga", 0.8333, 0.1667, 0.4812], ["N", 0.1667, 0.6667, 0.4677], ["N", 0.3333, 1.0, 0.4677], ["N", 0.1667, 0.1667, 0.4677], ["N", 0.3333, 0.5, 0.4677], ["N", 0.5, 0.8333, 0.4677], ["N", 0.5, 0.3333, 0.4677], ["N", 0.6667, 0.6667, 0.4677], ["N", 0.8333, 1.0, 0.4677], ["N", 0.6667, 0.1667, 0.4677], ["N", 0.8333, 0.5, 0.4677], ["N", 0.0, 0.8333, 0.4677], ["N", 1.0, 0.3333, 0.4677], ["Ga", 0.1667, 0.6667, 0.4265], ["Ga", 0.3333, 1.0, 0.4265], ["Ga", 0.1667, 0.1667, 0.4265], ["Ga", 0.3333, 0.5, 0.4265], ["Ga", 0.5, 0.8333, 0.4265], ["Ga", 0.5, 0.3333, 0.4265], ["Ga", 0.6667, 0.6667, 0.4265], ["Ga", 0.8333, 1.0, 0.4265], ["Ga", 0.6667, 0.1667, 0.4265], ["Ga", 0.8333, 0.5, 0.4265], ["Ga", 0.0, 0.8333, 0.4265], ["Ga", 1.0, 0.3333, 0.4265], ["N", 0.0, 0.5, 0.413], ["N", 0.1667, 0.8333, 0.413], ["N", 0.0, 0.0, 0.413], ["N", 0.1667, 0.3333, 0.413], ["N", 0.3333, 0.6667, 0.413], ["N", 0.3333, 0.1667, 0.413], ["N", 0.5, 0.5, 0.413], ["N", 0.6667, 0.8333, 0.413], ["N", 0.5, 0.0, 0.413], ["N", 0.6667, 0.3333, 0.413], ["N", 0.8333, 0.6667, 0.413], ["N", 0.8333, 0.1667, 0.413], ["Ga", 0.0, 0.5, 0.3719], ["Ga", 0.1667, 0.8333, 0.3719], ["Ga", 0.0, 0.0, 0.3719], ["Ga", 0.1667, 0.3333, 0.3719], ["Ga", 0.3333, 0.6667, 0.3719], ["Ga", 0.3333, 0.1667, 0.3719], ["Ga", 0.5, 0.5, 0.3719], ["Ga", 0.6667, 0.8333, 0.3719], ["Ga", 0.5, 0.0, 0.3719], ["Ga", 0.6667, 0.3333, 0.3719], ["Ga", 0.8333, 0.6667, 0.3719], ["Ga", 0.8333, 0.1667, 0.3719], ["N", 0.1667, 0.6667, 0.3584], ["N", 0.3333, 1.0, 0.3584], ["N", 0.1667, 0.1667, 0.3584], ["N", 0.3333, 0.5, 0.3584], ["N", 0.5, 0.8333, 0.3584], ["N", 0.5, 0.3333, 0.3584], ["N", 0.6667, 0.6667, 0.3584], ["N", 0.8333, 1.0, 0.3584], ["N", 0.6667, 0.1667, 0.3584], ["N", 0.8333, 0.5, 0.3584], ["N", 0.0, 0.8333, 0.3584], ["N", 1.0, 0.3333, 0.3584], ["H", 0.3333, 1.0, 0.3369], ["H", 0.1667, 0.1667, 0.3369], ["H", 0.3333, 0.5, 0.3369], ["H", 0.5, 0.8333, 0.3369], ["H", 0.6667, 0.6667, 0.3369], ["H", 0.6667, 0.1667, 0.3369], ["H", 0.8333, 0.5, 0.3369], ["H", 0.0, 0.8333, 0.3369], ["H", 1.0, 0.3333, 0.3369], ["Ga", 0.9933, 0.5117, 0.9992], ["Ga", 0.1659, 0.8349, 0.0007], ["Ga", 0.0009, 0.0107, 0.9999], ["Ga", 0.1754, 0.3402, 0.9964], ["Ga", 0.3394, 0.6619, 0.998], ["Ga", 0.335, 0.1689, 0.0016], ["Ga", 0.5023, 0.498, 0.0024], ["Ga", 0.6715, 0.8246, 0.0023], ["Ga", 0.4996, 0.9968, 0.9999], ["Ga", 0.671, 0.3357, 0.9987], ["Ga", 0.8385, 0.6728, 0.9998], ["Ga", 0.8321, 0.1645, 0.0027], ["N", 0.1714, 0.6684, 0.0116], ["N", 0.3349, 0.9968, 0.0138], ["N", 0.1692, 0.1729, 0.0132], ["N", 0.3345, 0.4998, 0.0152], ["N", 0.5043, 0.8331, 0.0121], ["N", 0.5048, 0.3302, 0.0138], ["N", 0.6698, 0.6602, 0.0161], ["N", 0.8322, 0.0023, 0.0154], ["N", 0.6646, 0.1643, 0.0125], ["N", 0.829, 0.5006, 0.0149], ["N", 0.0036, 0.8434, 0.0129], ["N", 0.0003, 0.3393, 0.0094], ["Ga", 0.1681, 0.6667, 0.0539], ["Ga", 0.3336, 0.9996, 0.0548], ["Ga", 0.1669, 0.1683, 0.0541], ["Ga", 0.3332, 0.4999, 0.0548], ["Ga", 0.5001, 0.8327, 0.054], ["Ga", 0.5014, 0.3335, 0.0546], ["Ga", 0.6672, 0.6651, 0.0558], ["Ga", 0.8334, 0.9999, 0.0556], ["Ga", 0.6657, 0.1666, 0.0545], ["Ga", 0.8322, 0.5001, 0.055], ["Ga", 0.9999, 0.8347, 0.0544], ["Ga", 0.0019, 0.3353, 0.0535], ["N", 0.0, 0.5, 0.0681], ["N", 0.1667, 0.8333, 0.0681], ["N", 0.0, 0.0, 0.0681], ["N", 0.1667, 0.3333, 0.0681], ["N", 0.3333, 0.6667, 0.0681], ["N", 0.3333, 0.1667, 0.0681], ["N", 0.5, 0.5, 0.0681], ["N", 0.6667, 0.8333, 0.0681], ["N", 0.5, 0.0, 0.0681], ["N", 0.6667, 0.3333, 0.0681], ["N", 0.8333, 0.6667, 0.0681], ["N", 0.8333, 0.1667, 0.0681], ["Ga", 0.0, 0.5, 0.1093], ["Ga", 0.1667, 0.8333, 0.1093], ["Ga", 0.0, 0.0, 0.1093], ["Ga", 0.1667, 0.3333, 0.1093], ["Ga", 0.3333, 0.6667, 0.1093], ["Ga", 0.3333, 0.1667, 0.1093], ["Ga", 0.5, 0.5, 0.1093], ["Ga", 0.6667, 0.8333, 0.1093], ["Ga", 0.5, 0.0, 0.1093], ["Ga", 0.6667, 0.3333, 0.1093], ["Ga", 0.8333, 0.6667, 0.1093], ["Ga", 0.8333, 0.1667, 0.1093], ["N", 0.1667, 0.6667, 0.1228], ["N", 0.3333, 1.0, 0.1228], ["N", 0.1667, 0.1667, 0.1228], ["N", 0.3333, 0.5, 0.1228], ["N", 0.5, 0.8333, 0.1228], ["N", 0.5, 0.3333, 0.1228], ["N", 0.6667, 0.6667, 0.1228], ["N", 0.8333, 1.0, 0.1228], ["N", 0.6667, 0.1667, 0.1228], ["N", 0.8333, 0.5, 0.1228], ["N", 0.0, 0.8333, 0.1228], ["N", 1.0, 0.3333, 0.1228], ["Ga", 0.1667, 0.6667, 0.164], ["Ga", 0.3333, 1.0, 0.164], ["Ga", 0.1667, 0.1667, 0.164], ["Ga", 0.3333, 0.5, 0.164], ["Ga", 0.5, 0.8333, 0.164], ["Ga", 0.5, 0.3333, 0.164], ["Ga", 0.6667, 0.6667, 0.164], ["Ga", 0.8333, 1.0, 0.164], ["Ga", 0.6667, 0.1667, 0.164], ["Ga", 0.8333, 0.5, 0.164], ["Ga", 0.0, 0.8333, 0.164], ["Ga", 1.0, 0.3333, 0.164], ["N", 0.0, 0.5, 0.1774], ["N", 0.1667, 0.8333, 0.1774], ["N", 0.0, 0.0, 0.1774], ["N", 0.1667, 0.3333, 0.1774], ["N", 0.3333, 0.6667, 0.1774], ["N", 0.3333, 0.1667, 0.1774], ["N", 0.5, 0.5, 0.1774], ["N", 0.6667, 0.8333, 0.1774], ["N", 0.5, 0.0, 0.1774], ["N", 0.6667, 0.3333, 0.1774], ["N", 0.8333, 0.6667, 0.1774], ["N", 0.8333, 0.1667, 0.1774], ["Ga", 0.0, 0.5, 0.2186], ["Ga", 0.1667, 0.8333, 0.2186], ["Ga", 0.0, 0.0, 0.2186], ["Ga", 0.1667, 0.3333, 0.2186], ["Ga", 0.3333, 0.6667, 0.2186], ["Ga", 0.3333, 0.1667, 0.2186], ["Ga", 0.5, 0.5, 0.2186], ["Ga", 0.6667, 0.8333, 0.2186], ["Ga", 0.5, 0.0, 0.2186], ["Ga", 0.6667, 0.3333, 0.2186], ["Ga", 0.8333, 0.6667, 0.2186], ["Ga", 0.8333, 0.1667, 0.2186], ["N", 0.1667, 0.6667, 0.2321], ["N", 0.3333, 1.0, 0.2321], ["N", 0.1667, 0.1667, 0.2321], ["N", 0.3333, 0.5, 0.2321], ["N", 0.5, 0.8333, 0.2321], ["N", 0.5, 0.3333, 0.2321], ["N", 0.6667, 0.6667, 0.2321], ["N", 0.8333, 1.0, 0.2321], ["N", 0.6667, 0.1667, 0.2321], ["N", 0.8333, 0.5, 0.2321], ["N", 0.0, 0.8333, 0.2321], ["N", 1.0, 0.3333, 0.2321], ["H", 0.3333, 1.0, 0.2536], ["H", 0.1667, 0.1667, 0.2536], ["H", 0.3333, 0.5, 0.2536], ["H", 0.5, 0.8333, 0.2536], ["H", 0.6667, 0.6667, 0.2536], ["H", 0.6667, 0.1667, 0.2536], ["H", 0.8333, 0.5, 0.2536], ["H", 0.0, 0.8333, 0.2536], ["H", 1.0, 0.3333, 0.2536], ["O", 0.462, 0.1439, 0.8674], ["O", 0.5693, 0.6719, 0.7626], ["O", 0.7808, 0.2351, 0.8314], ["O", 0.6839, 0.8235, 0.6277], ["O", 0.2403, 0.1543, 0.7718], ["O", 0.4628, 0.4631, 0.6246], ["Si", 0.348, 0.6313, 0.689], ["O", 0.3127, 0.8659, 0.7196], ["O", 0.2546, 0.9889, 0.8289], ["O", 0.6885, 0.6205, 0.909], ["Si", 0.2256, 0.585, 0.8611], ["O", 0.7523, 0.0013, 0.8208], ["O", 0.1829, 0.5533, 0.6779], ["O", 0.6456, 0.3335, 0.6306], ["O", 0.3731, 0.6508, 0.9609], ["O", 0.965, 0.6482, 0.972], ["O", 0.3971, 0.6709, 0.6263], ["Si", 0.0446, 0.7336, 0.9433], ["O", 0.7389, 0.3461, 0.963], ["Si", 0.7956, 0.9906, 0.7161], ["O", 0.0954, 0.6438, 0.9262], ["O", 0.5417, 0.8897, 0.9118], ["O", 0.025, 0.5107, 0.6313], ["O", 0.4367, 0.7899, 0.6777], ["Si", 0.8255, 0.7739, 0.9068], ["O", 0.3431, 0.0524, 0.9142], ["O", 0.2657, 0.4721, 0.8526], ["Si", 0.8215, 0.9452, 0.9512], ["O", 0.5246, 0.0769, 0.8197], ["Si", 0.9172, 0.0411, 0.8158], ["O", 0.9995, 0.7544, 0.7037], ["Si", 0.4104, 0.1184, 0.8339], ["O", 0.4301, 0.8035, 0.7609], ["O", 0.1911, 0.8722, 0.9575], ["Si", 0.0146, 0.6943, 0.7637], ["O", 0.7166, 0.3208, 0.7834], ["O", 0.6301, 0.3873, 0.7358], ["O", 0.508, 0.3338, 0.9085], ["O", 0.7756, 0.0363, 0.6831], ["O", 0.7145, 0.0115, 0.9567], ["Si", 0.8322, 0.8352, 0.6393], ["O", 0.5951, 0.9863, 0.8623], ["O", 0.1767, 0.0136, 0.7134], ["O", 0.9616, 0.9804, 0.628], ["O", 0.4138, 0.5153, 0.9168], ["O", 0.4977, 0.5977, 0.8166], ["Si", 0.3751, 0.5219, 0.6392], ["O", 0.9326, 0.4848, 0.815], ["Si", 0.0398, 0.6412, 0.8243], ["Si", 0.7056, 0.4396, 0.7657], ["Si", 0.8105, 0.1743, 0.6637], ["O", 0.8038, 0.8998, 0.9191], ["O", 0.4544, 0.9707, 0.628], ["Si", 0.2707, 0.2907, 0.7554], ["O", 0.7574, 0.8049, 0.9705], ["O", 0.3976, 0.2554, 0.8263], ["Si", 0.5092, 0.5446, 0.7852], ["O", 0.1442, 0.6776, 0.7531], ["Si", 0.6015, 0.0143, 0.9338], ["O", 0.0878, 0.506, 0.8826], ["Si", 0.376, 0.5099, 0.95], ["Si", 0.9636, 0.19, 0.762], ["Si", 0.0892, 0.446, 0.653], ["Si", 0.0209, 0.8877, 0.721], ["Si", 0.299, 0.8232, 0.7527], ["O", 0.2269, 0.3766, 0.96], ["O", 0.6768, 0.1703, 0.9212], ["Sc", 0.9271, 0.6825, 0.667], ["O", 0.9507, 0.7812, 0.927], ["Si", 0.3145, 0.0012, 0.7068], ["O", 0.6233, 0.4943, 0.785], ["Si", 0.8402, 0.3292, 0.8031], ["Si", 0.3915, 0.1886, 0.8917], ["Si", 0.6709, 0.3481, 0.6643], ["Si", 0.8883, 0.7779, 0.8454], ["Si", 0.5754, 0.6236, 0.8465], ["O", 0.3866, 0.6301, 0.7214], ["O", 0.5053, 0.5028, 0.965], ["O", 0.8644, 0.5624, 0.7588], ["O", 0.936, 0.9017, 0.8222], ["O", 0.3675, 0.3237, 0.7267], ["O", 0.9437, 0.0595, 0.7816], ["O", 0.8911, 0.8342, 0.8768], ["O", 0.2638, 0.2058, 0.8819], ["O", 0.3546, 0.4276, 0.7758], ["O", 0.1997, 0.4114, 0.6328], ["O", 0.0446, 0.1666, 0.832], ["Sc", 0.2473, 0.2827, 0.845], ["O", 0.0189, 0.8403, 0.7543], ["O", 0.8353, 0.4528, 0.9083], ["O", 0.4719, 0.9979, 0.9566], ["O", 0.9542, 0.3624, 0.9335], ["O", 0.9812, 0.703, 0.848], ["O", 0.6977, 0.2178, 0.6733], ["O", 0.7713, 0.1123, 0.6314], ["O", 0.974, 0.0529, 0.9636], ["O", 0.5114, 0.4892, 0.8674], ["O", 0.2975, 0.9372, 0.7722], ["O", 0.1754, 0.8451, 0.6293], ["Si", 0.3356, 0.0239, 0.9466], ["O", 0.8289, 0.798, 0.6713], ["Si", 0.5144, 0.8377, 0.878], ["O", 0.3277, 0.1254, 0.6276], ["Si", 0.0029, 0.493, 0.9102], ["O", 0.8107, 0.4887, 0.6723], ["O", 0.3482, 0.73, 0.8762], ["O", 0.0501, 0.7362, 0.7972], ["O", 0.9131, 0.9457, 0.7185], ["O", 0.8474, 0.7035, 0.6259], ["Si", 0.531, 0.4887, 0.9012], ["Sc", 0.1703, 0.9788, 0.7919], ["Sc", 0.5582, 0.8858, 0.6486], ["O", 0.4482, 0.1373, 0.7191], ["O", 0.9316, 0.2875, 0.7827], ["O", 0.5415, 0.3377, 0.683], ["O", 0.7314, 0.6592, 0.8386], ["O", 0.6418, 0.8651, 0.7245], ["O", 0.5865, 0.7504, 0.8662], ["O", 0.9724, 0.2975, 0.6656], ["Si", 0.6583, 0.0711, 0.8328], ["O", 0.3277, 0.9902, 0.6732], ["O", 0.1182, 0.277, 0.7483], ["Si", 0.3166, 0.9854, 0.6401], ["O", 0.1799, 0.6477, 0.8348], ["Si", 0.51, 0.7449, 0.742], ["Si", 0.7875, 0.3276, 0.9322], ["Si", 0.4948, 0.3004, 0.716], ["O", 0.344, 0.1477, 0.9644], ["O", 0.4025, 0.5377, 0.6723], ["O", 0.8489, 0.1263, 0.7363]]}, "definitions": "The barrier for holes is the channel's valence edge less the insulator's, and that for electrons is the insulator's conduction edge less the channel's. By our own rule, the glass's valence edge passes over one filled level for every 20 anions, which in oxides usually puts it 0.2 to 0.7 eV under the highest, and with nitrogen can put it further. Its conduction edge passes over up to as many empty levels that are spread over fewer than ten atoms.", "run_times": ["r²SCAN and HSE06 on the channel's crystal (4 atoms): 11 s on 16 vCPUs (Intel Xeon).", "melt, quench and vibrations of the glass with PET-MAD, 6 runs (115 atoms): 929 to 3,135 s each on 4 vCPUs (AMD EPYC, Intel Xeon).", "r²SCAN relaxation of the glass in the DFT code, 6 runs (115 atoms): 183 to 496 s each on 16 vCPUs (AMD EPYC, Intel Xeon).", "levels of the glass in the DFT code, once with HSE06 and twice with dielectric-dependent PBE0, 6 runs (115 atoms): 244 to 432 s each on 16 vCPUs (AMD EPYC, Intel Xeon).", "melt and quench of the insulator on the channel with PET-MAD, 10 runs (298 atoms): 1,289 to 6,623 s each on 16 vCPUs (AMD EPYC).", "r²SCAN relaxation of the stack in the DFT code, 10 runs (388 atoms): 256 to 1,274 s each on 16 vCPUs (AMD EPYC, Intel Xeon)."]}